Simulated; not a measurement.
{"formula": "Pd3CrTe8", "space_group": "C2/m", "property": "orbital make-up of the electronic states", "method": {"name": "r²SCAN+rVV10, with Löwdin's projections of the states", "program": "our DFT code", "known_error": "In our tests on 61 crystals, our DFT code and VASP agreed within 0.05 eV on a centre and 1 point on a share nine times in ten, but another choice of orbitals often changes a share by 10 to 60% of itself, and typically moves a centre by 0.1 eV, or by 0.3 for an early metal's d and 0.7 for a metal's p."}, "notes": ["Our DFT code projects the states on free atoms' orbitals, made orthogonal by Löwdin's method, and our own script averages over energy, so counts and shares are approximate.", "A shell's centre is the mean energy of the middle 80% of its filled states, over all its element's atoms, and its marks are the means around their 10% and 90% points. Its count includes its share of the bonds, so a formally empty shell has one too.", "Energies are from the Fermi level, and states are counted down to −12 eV, or −17 for Cr 3d, Te 5s and Te 5p. A shell may have gaps between its marks, so its centre is a mean and needn't be a level. Weight in a distant band can pull a mark far out, and the centre too.", "Densities of states are of both spins, and are converged to about 5%, except beside narrow peaks and in dips. Those at the Fermi level are averaged over about 0.1 eV, so beside a steep edge they take in its tail.", "The rest of the states lies in shells that aren't named, such as most elements' outer s, or in no orbital, as between the atoms. Most metals' empty p shells aren't projected on, so their neighbours' counts and shares take in part of that weight.", "These states are calculated without spin–orbit coupling, which would split Te 5p.", "The remaining notes are on the crystal's structure and ground state.", "r²SCAN+rVV10 can give a metal moments that are too large, or that the real one lacks, and can choose the wrong order."], "values": {"filled_shells": {"Pd 4d": {"electrons_per_atom": 9.1, "centre_eV": -3.82, "lower_mark_eV": -5.3, "upper_mark_eV": -2.2}, "Cr 3d": {"electrons_per_atom": 4.9, "centre_eV": -2.15, "lower_mark_eV": -4.5, "upper_mark_eV": -1.0}, "Te 5s": {"electrons_per_atom": 1.9, "centre_eV": -11.55, "lower_mark_eV": -12.7, "upper_mark_eV": -7.1}, "Te 5p": {"electrons_per_atom": 4.2, "centre_eV": -3.22, "lower_mark_eV": -5.6, "upper_mark_eV": -0.8}}, "states_at_the_fermi_level_per_eV_per_atom": 0.32, "mean_states_per_eV_per_atom_in_ranges_from_the_fermi_level": {"−1.5 to 0 eV": 0.55, "−0.3 to 0 eV": 0.32, "0 to 0.3 eV": 0.41, "0 to 1.5 eV": 0.52}, "shares_at_the_fermi_level_percent": {"Te 5p": 72, "Pd 4d": 15, "Cr 3d": 5, "Te 5s": 4, "the rest": 4}, "states_at_the_fermi_level_per_eV_per_atom_of_its_element": {"Pd 4d": 0.19, "Cr 3d": 0.19, "Te 5s": 0.019, "Te 5p": 0.34}}, "structure": {"cell": {"a": 10.67, "b": 8.068, "c": 8.751, "beta": 127.24}, "sites": [["Pd", "2a", 0, 0, 0], ["Pd", "4f", 0.25, 0.25, 0.5], ["Cr", "2b", 0, 0.5, 0], ["Te", "4i", 0.0398, 0, 0.336], ["Te", "4i", 0.4583, 0, 0.6647], ["Te", "8j", 0.2142, 0.2503, 0.1621]], "relaxed_in": "r²SCAN+rVV10", "starting_structure": "a calculated one from the Alexandria database"}, "ground_state": {"method": "r²SCAN+rVV10", "program": "our DFT code", "energy_above_hull_meV_per_atom": 12, "magnetic_order": "antiferromagnetic"}, "notes_on_the_results": {"notes": ["Within 1.5 eV of the Fermi level the density of states, per eV and atom and averaged over about 0.1 eV, is highest (0.87) at the lower end of that range. Within 1.5 eV of the Fermi level it is lowest (0.32) at the Fermi level."]}, "run_times": {"this_property": ["Our DFT code, r²SCAN+rVV10 single point with density of states (24 atoms, 5×5×5 k-mesh, 8×8×8 k-mesh for the density of states, spin-polarised): 3.8 min on 16 vCPUs (AMD EPYC)."]}}